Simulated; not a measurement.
{"series": "Core levels after adsorption of O on monoclinic HfO₂(001)", "what_changes": "how the surface is ended", "about": "These values are gathered from the members' own records, and the series may have further members that aren't given here. A pair of members is compared in the methods that have both. The methods disagree on it if two put it in opposite orders, each by more than any stated margin, and it's otherwise too close to tell if one is within that margin. Signs are counted likewise. A percentage is null where the mean size is within the margin. Agreement between methods doesn't show that they're right.", "quantities": [{"quantity": "O 1s binding energy from the clean face's vacuum level, in eV", "methods_and_checks": ["Plane-wave PAW DFT in VASP 6.6.1, as the difference of total energies with and without a core hole, corrected on a surface for the hole's periodic images. Each functional takes the same structure, which r²SCAN+rVV10 in our DFT code relaxed, mostly from a learned potential's proposal. Each element's binding energies are tied to one measured line, so the functionals' agreement on their size shows little, and it's their changes between members that test them. The runs have a frozen core, and on our test molecules r²SCAN's 2p shifts of Al, Si, P and S were on average 6 to 7% larger than all-electron PySCF's, by up to 0.6 eV, and some metals' were off by as large a share or more. A small shift whose initial- and final-state parts nearly cancel can be off by a larger one. A member with unlike atoms of an element gives the sort that its note names. Unless the quantity names an element, that atom can be of another element from one member to the next, as the one that binds comes first. Outside metals each face has its own zero, its vacuum level, so a change of binding energy between faces includes that of their potentials, and spectra wouldn't show it as it stands. Members can differ in their site and coverage, and their own records have the known errors."], "members": [{"member": "bare monoclinic HfO₂(001)", "note": "1s of O, bonded to O and 2 Hf of the surface; its own record has a doubt; its sort is unchecked against measurements. Its energy was slow to settle, probably as electrons drifted into a level that the hole pulls down, so every functional's value may include some or all of that transfer.", "r²SCAN": 537.83, "HSE06": 537.92, "PBEsol": 537.91}, {"member": "fluorinated monoclinic HfO₂(001), with 7.6 bridging F per nm²", "note": "1s of O, bonded to O and 2 Hf of the surface; its own record has a doubt; its sort is unchecked against measurements. Its energy was slow to settle, probably as electrons drifted into a level that the hole pulls down, so every functional's value may include some or all of that transfer.", "r²SCAN": 538.25, "HSE06": 538.33, "PBEsol": 538.32}, {"member": "aminated monoclinic HfO₂(001), with 3.8 bridging NH₂ and 3.8 bridging OH per nm²", "note": "1s of O, bonded to N and Hf of the surface; its sort is unchecked against measurements", "r²SCAN": 535.71, "HSE06": 535.71, "PBEsol": 535.83}, {"member": "hydroxylated monoclinic HfO₂(001), with 7.6 bridging OH per nm²", "note": "1s of O, bonded to O and Hf of the surface; its own record has a doubt; its sort is unchecked against measurements. Its energy was slow to settle, probably as electrons drifted into a level that the hole pulls down, so every functional's value may include some or all of that transfer.", "r²SCAN": 536.73, "HSE06": 536.84, "PBEsol": 536.81}], "agreement": {"margin": 0.1, "all methods": {"on_each_member's_sign": {"agree": 4, "disagree": 0}, "on_each_pair's_order": {"agree": 6, "disagree": 0}}, "HSE06 against r²SCAN": {"on_each_member's_sign": {"agree": 4, "disagree": 0}, "on_each_pair's_order": {"agree": 6, "disagree": 0}, "mean_difference": 0.07, "mean_absolute_difference_as_percent_of_the_mean_size": 0.0, "mean_absolute_difference_in_changes_between_members_as_percent_of_their_mean_size": 3.9}, "PBEsol against r²SCAN": {"on_each_member's_sign": {"agree": 4, "disagree": 0}, "on_each_pair's_order": {"agree": 6, "disagree": 0}, "mean_difference": 0.0875, "mean_absolute_difference_as_percent_of_the_mean_size": 0.0, "mean_absolute_difference_in_changes_between_members_as_percent_of_their_mean_size": 1.7}}}, {"quantity": "shift from the substrate's own line, of a surface atom that the species has changed, in eV", "methods_and_checks": ["Plane-wave PAW DFT in VASP 6.6.1, as the difference of total energies with and without a core hole, corrected on a surface for the hole's periodic images. Each functional takes the same structure, which r²SCAN+rVV10 in our DFT code relaxed, mostly from a learned potential's proposal. Each element's binding energies are tied to one measured line, so the functionals' agreement on their size shows little, and it's their changes between members that test them. The runs have a frozen core, and on our test molecules r²SCAN's 2p shifts of Al, Si, P and S were on average 6 to 7% larger than all-electron PySCF's, by up to 0.6 eV, and some metals' were off by as large a share or more. A small shift whose initial- and final-state parts nearly cancel can be off by a larger one. A member with unlike atoms of an element gives the sort that its note names. Unless the quantity names an element, that atom can be of another element from one member to the next, as the one that binds comes first. Outside metals each face has its own zero, its vacuum level, so a change of binding energy between faces includes that of their potentials, and spectra wouldn't show it as it stands. Members can differ in their site and coverage, and their own records have the known errors."], "members": [{"member": "bare monoclinic HfO₂(001)", "note": "4f7/2 of surface Hf bonded to 6 O, and to O of the species; its sort is unchecked against measurements", "r²SCAN": -0.02, "HSE06": -0.02, "PBEsol": -0.02}, {"member": "fluorinated monoclinic HfO₂(001), with 7.6 bridging F per nm²", "note": "4f7/2 of surface Hf bonded to 5 O and 2 F, and to O of the species; its sort is unchecked against measurements", "r²SCAN": 0.45, "HSE06": 0.48, "PBEsol": 0.42}, {"member": "aminated monoclinic HfO₂(001), with 3.8 bridging NH₂ and 3.8 bridging OH per nm²", "note": "4f7/2 of surface Hf bonded to 5 O and N, and to O of the species; its sort is unchecked against measurements", "r²SCAN": -0.34, "HSE06": -0.35, "PBEsol": -0.32}, {"member": "hydroxylated monoclinic HfO₂(001), with 7.6 bridging OH per nm²", "note": "4f7/2 of surface Hf bonded to 6 O, and to O of the species; its sort is unchecked against measurements", "r²SCAN": 0.12, "HSE06": 0.14, "PBEsol": 0.12}], "agreement": {"margin": 0.1, "all methods": {"on_each_member's_sign": {"agree": 3, "disagree": 0, "too_close_to_tell": 1}, "on_each_pair's_order": {"agree": 6, "disagree": 0}}, "HSE06 against r²SCAN": {"on_each_member's_sign": {"agree": 3, "disagree": 0, "too_close_to_tell": 1}, "on_each_pair's_order": {"agree": 6, "disagree": 0}, "mean_difference": 0.01, "mean_absolute_difference_as_percent_of_the_mean_size": 6.5, "mean_absolute_difference_in_changes_between_members_as_percent_of_their_mean_size": 5.6}, "PBEsol against r²SCAN": {"on_each_member's_sign": {"agree": 3, "disagree": 0, "too_close_to_tell": 1}, "on_each_pair's_order": {"agree": 6, "disagree": 0}, "mean_difference": -0.0025, "mean_absolute_difference_as_percent_of_the_mean_size": 5.4, "mean_absolute_difference_in_changes_between_members_as_percent_of_their_mean_size": 6.0}}}]}